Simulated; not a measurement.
{"formula": "Mg8Ir2Ga", "space_group": "C2/m", "property": "Mössbauer parameters", "of": {"nucleus": "193Ir"}, "method": {"name": "r²SCAN", "program": "dft", "known_error": "These runs use's own PAW data, which differ from the ground state's."}, "notes": ["Spin–orbit coupling is left out, which can move the gradients at and beside Ir. In our tests it moved some heavy elements' by next to nothing, and Bi's in Bi₂Se₃ by over half."], "values": {"sites": {"Ir": {"isomer_shift_mm_per_s": 0.52, "quadrupole_splitting_mm_per_s": -1.1, "Vzz_1e21_V_per_m2": -7.12, "asymmetry": 0.08, "Vzz_axis": "at 60° to its shortest bond (to Mg)"}}}, "structure": {"cell": {"a": 14.503, "b": 4.467, "c": 6.765, "beta": 113.63}, "sites": [["Mg", "4i", 0.1242, 0, 0.4481], ["Mg", "4i", 0.1753, 0, 0.9151], ["Mg", "4i", 0.3309, 0, 0.7665], ["Mg", "4i", 0.47, 0, 0.2704], ["Ir", "4i", 0.3002, 0, 0.3391], ["Ga", "2a", 0, 0, 0]], "relaxed_in": "r²SCAN", "starting_structure": "a calculated one from the Alexandria database"}, "ground_state": {"method": "r²SCAN", "program": "dft", "energy_above_hull_meV_per_atom": 60, "magnetic_order": "none"}, "notes_on_the_results": {"notes": ["The parameters are for atoms at rest. Velocities are for the γ ray of 73 keV. The splitting has the sign of eQVzz, for the ground level's tabulated quadrupole moment Q of +751 mb (Stone, IAEA, INDC(NDS)-0833, 2021).", "By Löwdin's projections in the DFT code, Ir's d orbitals hold 8.80 electrons, and dxy + dx²−y² − (dxz + dyz)/2 − dz² is 0.00, with z along the axis of Vzz. These counts move charge from anions to cations, so they compare only between sites with like neighbours, and to about 0.03 electron. A positive imbalance makes Vzz more positive, but uneven p orbitals, which aren't counted, often outweigh it.", "The isomer shift is against Ir metal, from the density at the nucleus by a straight line that is fitted to the measured shifts of 7 sites. So few sites make the known error itself unsure, and five of them are complex ions, which we calculated in salts of our own choice."]}, "run_times": {"this_property": ["r²SCAN single point with electric field gradients (11 atoms, 1,024 k-points): 1.7 min on 4 vCPUs (Intel Xeon).", "r²SCAN single point with electric field gradients on a coarser k-mesh as a check (11 atoms, 432 k-points): 23 s on 4 vCPUs (Intel Xeon).", "r²SCAN single point (11 atoms, 432 k-points): 19 s on 16 vCPUs (AMD EPYC).", "Together these used 14 vCPU-minutes."]}}